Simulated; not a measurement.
{"film": "amorphous In–Ga oxide (In:Ga = 1:2)", "defect": "one H in an oxygen vacancy", "method": "Plane-wave PAW DFT in VASP 6.6.1, with the potentials In_d, Ga_d_GW, Zn, O and H, at 450 eV, in a periodic amorphous cell of about 72 metal atoms, made self-consistent at the one k-point (¼, ¼, ¼). Each run begins with a rough one in PBEsol, which in a charged cell gives a BRMIX warning, as it starts from neutral atoms. Every run is a single point at a structure that r²SCAN relaxed in our DFT code, in a cell that a learned potential had quenched. A defect's structure is a minimum from a search about one site. It needn't be the lowest there, nor its charge the stable one. The cell has one defect for about 100 O, and a uniform background cancels any charge. Its O are matched to the perfect film's by the least movement, which also names any vacant site, and a distance from the defect is from the nearest of that site and its H. r²SCAN and LAK are meta-GGAs, and HSE06 is a screened hybrid. A quadrupole coupling, as NMR sees it, is C_Q = eQV_zz/h, where V_zz is the largest principal value in size of the electric field gradient at the nucleus, with the atoms at rest and no spin. η is that tensor's asymmetry, from 0 to 1, and near 1 the sign of C_Q means little. Q is 2.85783 for ²H, −25.58 for ¹⁷O, 772 for ¹¹⁵In, 107 for ⁷¹Ga and 122 for ⁶⁷Zn, in mb (Pyykkö, Mol. Phys. 116, 1328, 2018), the last good to 8%. The cores are frozen, so their polarisation is left out. The atoms described are any H, any hydroxyl's O, the nearest metal to any H on metal and, where electrons are trapped, the nearby metal or pair of metals whose spheres gain most s electrons in r²SCAN. Beside an H, those must also match the metals that hold the electrons in our DFT code. If that leaves no O or no metal, the most changed one is added, which is that within 4 Å whose 1s level the defect moves most, up or down. In, Ga and Zn count as bonded to O within 2.65, 2.35 and 2.5 Å, and to H within 2.45, 2.2 and 2.25, and H to O within 1.3. Sites with no such form, which can be most of them, give no value. Two sites that lead to one form count once, and a quantity is over those that have it in all its methods.", "film's_making": "The film is modelled by 8 cubic, periodic and stoichiometric cells of 180 atoms, with no surface and no hydrogen of their own. A learned potential cooled each from a melt, at 10 K/ps from 1,900 to 700 K, at no pressure. r²SCAN relaxed the cells to zero pressure, though a cube keeps a shear stress of about 1 GPa, and aged them: it put a vacancy (neutral, and +2) or a proton at each O, or a hydride beside each metal atom, relaxed, undid that and relaxed again, and kept any form that was over 0.04 eV lower with no O–O or metal–metal bond. A wider search can still find lower ones. A sputtered or ALD film isn't made so, and its structure may differ.", "known_errors": "Against PySCF's r²SCAN with all electrons in 11 small molecules, the gradients at In, Ga and Zn were on average 10 to 12% too small with the usual potentials, and 2 to 4% with semicore ones, which free the next s and p shells. With either they were about 4% too small at O, and 3% too large at H. In four cells of amorphous InGaZnO₄, semicore potentials raised In's by 10%, Ga's by 9% and Zn's by 4%. No value here is corrected for that. In five defects' cells with the usual potentials, a cutoff of 600 eV or four k-points moved an element's in r²SCAN by under 1% on average. No larger cell was tried, and no second code has repeated a film.", "lab_check": "Against seven measured couplings of Zn, Ga and O in crystalline oxides and hydroxides, r²SCAN's median miss was 20%, which misses our bar of 15%, LAK's 20% and HSE06's 18%. r²SCAN's were 20 to 26% too small at three Ga, 43% at the one Zn, and up to 17% too large at three O. With semicore potentials, which we tried afterwards, its median miss was 18%. We found none at In or H, or in a film.", "summary_of": "Quadrupole couplings", "density_g/cm³": 5.82, "cells": 8, "the size of ²H's C_Q at an H on metal at charge +1, in MHz": {"values": 24, "how_many_of_those_are_of_a_form_that": {"leaves a lasting rearrangement of the film": 2, "lies over another that a wider search found at its site": 2, "relaxes to another structure in HSE06": 1}, "mean": {"r²SCAN": 0.069, "LAK": 0.072, "HSE06": 0.071}, "standard_deviation": {"r²SCAN": 0.016, "LAK": 0.016, "HSE06": 0.016}, "least": {"r²SCAN": 0.04, "LAK": 0.041, "HSE06": 0.041}, "most": {"r²SCAN": 0.097, "LAK": 0.101, "HSE06": 0.1}, "mean_by_the_atom's_neighbours,_or_for_a_hydroxyl's_H_by_its_O's": {"Ga (5 values)": {"r²SCAN": 0.077, "LAK": 0.08, "HSE06": 0.077}, "Ga2 (6 values)": {"r²SCAN": 0.07, "LAK": 0.073, "HSE06": 0.072}, "In2Ga (3 values)": {"r²SCAN": 0.061, "LAK": 0.063, "HSE06": 0.062}, "InGa (7 values)": {"r²SCAN": 0.069, "LAK": 0.072, "HSE06": 0.071}}}, "the size of ²H's C_Q at an H on metal at charge −1 (with two electrons trapped on metals), in MHz": {"values": 25, "how_many_of_those_are_of_a_form_that": {"is of a sort that in HSE06 is almost never as stable as charge +1, except in Ga-rich films with no In": 25, "relaxes to another structure in HSE06": 1, "lies over another that a wider search found at its site": 11, "is shallow in r²SCAN, and may ionise in a larger cell": 4, "leaves a lasting rearrangement of the film": 4}, "mean": {"r²SCAN": 0.074, "LAK": 0.077, "HSE06": 0.075}, "standard_deviation": {"r²SCAN": 0.016, "LAK": 0.016, "HSE06": 0.016}, "least": {"r²SCAN": 0.04, "LAK": 0.042, "HSE06": 0.042}, "most": {"r²SCAN": 0.094, "LAK": 0.097, "HSE06": 0.097}, "mean_by_the_atom's_neighbours,_or_for_a_hydroxyl's_H_by_its_O's": {"Ga (9 values)": {"r²SCAN": 0.08, "LAK": 0.084, "HSE06": 0.081}, "Ga2 (6 values)": {"r²SCAN": 0.079, "LAK": 0.082, "HSE06": 0.082}, "In2 (3 values)": {"r²SCAN": 0.057, "LAK": 0.059, "HSE06": 0.057}, "InGa (7 values)": {"r²SCAN": 0.068, "LAK": 0.071, "HSE06": 0.07}}}, "the size of ¹¹⁵In's C_Q at a metal with a share of the trapped electrons at charge −1 (with two electrons trapped on metals), in MHz": {"values": 28, "how_many_of_those_are_of_a_form_that": {"is of a sort that in HSE06 is almost never as stable as charge +1, except in Ga-rich films with no In": 28, "relaxes to another structure in HSE06": 1, "lies over another that a wider search found at its site": 11, "is shallow in r²SCAN, and may ionise in a larger cell": 7, "leaves a lasting rearrangement of the film": 3}, "mean": {"r²SCAN": 296, "LAK": 305, "HSE06": 314}, "standard_deviation": {"r²SCAN": 97, "LAK": 96, "HSE06": 101}, "least": {"r²SCAN": 125, "LAK": 136, "HSE06": 134}, "most": {"r²SCAN": 489, "LAK": 496, "HSE06": 517}, "mean_by_the_atom's_neighbours,_or_for_a_hydroxyl's_H_by_its_O's": {"3 O (5 values)": {"r²SCAN": 398, "LAK": 407, "HSE06": 421}, "4 O (13 values)": {"r²SCAN": 279, "LAK": 286, "HSE06": 296}, "5 O (6 values)": {"r²SCAN": 249, "LAK": 256, "HSE06": 265}}}, "the size of ¹⁷O's C_Q at the most changed O within 4 Å at charge +1, in MHz": {"values": 24, "how_many_of_those_are_of_a_form_that": {"leaves a lasting rearrangement of the film": 2, "lies over another that a wider search found at its site": 2, "relaxes to another structure in HSE06": 1}, "mean": {"r²SCAN": 4.85, "LAK": 4.56, "HSE06": 5.02}, "standard_deviation": {"r²SCAN": 1.29, "LAK": 1.19, "HSE06": 1.34}, "least": {"r²SCAN": 2.15, "LAK": 2.01, "HSE06": 2.27}, "most": {"r²SCAN": 6.72, "LAK": 6.39, "HSE06": 6.92}, "mean_by_the_atom's_neighbours,_or_for_a_hydroxyl's_H_by_its_O's": {"Ga3 (6 values)": {"r²SCAN": 5.49, "LAK": 5.18, "HSE06": 5.66}, "In2Ga (3 values)": {"r²SCAN": 5.55, "LAK": 5.13, "HSE06": 5.78}, "In2Ga2 (3 values)": {"r²SCAN": 2.38, "LAK": 2.31, "HSE06": 2.44}, "InGa2 (11 values)": {"r²SCAN": 5.13, "LAK": 4.8, "HSE06": 5.33}}}, "the size of ¹⁷O's C_Q at the most changed O within 4 Å at charge −1 (with two electrons trapped on metals), in MHz": {"values": 25, "how_many_of_those_are_of_a_form_that": {"is of a sort that in HSE06 is almost never as stable as charge +1, except in Ga-rich films with no In": 25, "relaxes to another structure in HSE06": 1, "lies over another that a wider search found at its site": 11, "is shallow in r²SCAN, and may ionise in a larger cell": 4, "leaves a lasting rearrangement of the film": 4}, "mean": {"r²SCAN": 4.59, "LAK": 4.3, "HSE06": 4.77}, "standard_deviation": {"r²SCAN": 1.24, "LAK": 1.14, "HSE06": 1.3}, "least": {"r²SCAN": 1.94, "LAK": 1.9, "HSE06": 1.95}, "most": {"r²SCAN": 6.25, "LAK": 5.85, "HSE06": 6.45}, "mean_by_the_atom's_neighbours,_or_for_a_hydroxyl's_H_by_its_O's": {"Ga3 (5 values)": {"r²SCAN": 5.19, "LAK": 4.9, "HSE06": 5.34}, "In2Ga (6 values)": {"r²SCAN": 4.81, "LAK": 4.49, "HSE06": 5.04}, "In2Ga2 (3 values)": {"r²SCAN": 3.03, "LAK": 2.95, "HSE06": 3.14}, "InGa2 (8 values)": {"r²SCAN": 4.89, "LAK": 4.54, "HSE06": 5.1}}}, "the size of ⁷¹Ga's C_Q at a metal with a share of the trapped electrons at charge −1 (with two electrons trapped on metals), in MHz": {"values": 17, "how_many_of_those_are_of_a_form_that": {"is of a sort that in HSE06 is almost never as stable as charge +1, except in Ga-rich films with no In": 17, "relaxes to another structure in HSE06": 1, "lies over another that a wider search found at its site": 9, "leaves a lasting rearrangement of the film": 4}, "mean": {"r²SCAN": 22.9, "LAK": 24.5, "HSE06": 23.8}, "standard_deviation": {"r²SCAN": 9.6, "LAK": 9.7, "HSE06": 9.8}, "least": {"r²SCAN": 11.8, "LAK": 13.7, "HSE06": 12.5}, "most": {"r²SCAN": 43.7, "LAK": 44.9, "HSE06": 44.8}}, "the size of ⁷¹Ga's C_Q at the nearest metal to an H on metal at charge +1, in MHz": {"values": 21, "how_many_of_those_are_of_a_form_that": {"lies over another that a wider search found at its site": 2, "relaxes to another structure in HSE06": 1, "leaves a lasting rearrangement of the film": 1}, "mean": {"r²SCAN": 22.5, "LAK": 22.6, "HSE06": 23.3}, "standard_deviation": {"r²SCAN": 10.3, "LAK": 10.3, "HSE06": 10.6}, "least": {"r²SCAN": 6.1, "LAK": 6.2, "HSE06": 6.0}, "most": {"r²SCAN": 45.6, "LAK": 45.9, "HSE06": 47.0}, "mean_by_the_atom's_neighbours,_or_for_a_hydroxyl's_H_by_its_O's": {"3 O and 1 H (13 values)": {"r²SCAN": 22.4, "LAK": 22.4, "HSE06": 23.1}, "4 O and 1 H (8 values)": {"r²SCAN": 22.7, "LAK": 22.8, "HSE06": 23.5}}}, "the size of ⁷¹Ga's C_Q at the nearest metal to an H on metal at charge −1 (with two electrons trapped on metals), in MHz": {"values": 21, "how_many_of_those_are_of_a_form_that": {"is of a sort that in HSE06 is almost never as stable as charge +1, except in Ga-rich films with no In": 21, "relaxes to another structure in HSE06": 1, "lies over another that a wider search found at its site": 8, "is shallow in r²SCAN, and may ionise in a larger cell": 4, "leaves a lasting rearrangement of the film": 4}, "mean": {"r²SCAN": 25.0, "LAK": 25.1, "HSE06": 25.7}, "standard_deviation": {"r²SCAN": 8.3, "LAK": 8.3, "HSE06": 8.5}, "least": {"r²SCAN": 8.1, "LAK": 8.1, "HSE06": 8.6}, "most": {"r²SCAN": 38.8, "LAK": 39.1, "HSE06": 40.1}, "mean_by_the_atom's_neighbours,_or_for_a_hydroxyl's_H_by_its_O's": {"3 O and 1 H (12 values)": {"r²SCAN": 24.6, "LAK": 24.7, "HSE06": 25.3}, "4 O and 1 H (9 values)": {"r²SCAN": 25.5, "LAK": 25.7, "HSE06": 26.4}}}}